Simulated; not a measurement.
{"formula": "Hg(HF)2(AsF6)2", "space_group": "P-1", "property": "lattice thermal conductivity", "of": {"temperature_K": 300}, "method": {"name": "the phonons' Boltzmann equation with three-phonon, four-phonon and isotope scattering, and wave-like tunnelling between branches, on forces from r²SCAN+rVV10", "program": "The DFT code, phono3py 4.13 and FourPhonon 1.3, with our own scripts for the force constants", "known_error": "In our tests near 300 K, some in PBEsol, crystals that were too anharmonic for this method or had imaginary modes came out at 0.3 to 4 times the measured value."}, "notes": ["An element's sites are numbered in the order in which the structure lists them.", "Wavevectors q are in the reciprocal axes of the conventional cell.", "The values leave out spin–orbit coupling.", "The remaining notes are on the crystal's structure and ground state.", "The gap of a halide in r²SCAN+rVV10 is typically 25 to 35% too narrow, by our tests.", "With spin–orbit coupling a gap in r²SCAN+rVV10 is usually too narrow, so it needn't be nearer the real one than the gap without."], "caution": "Some of these results are doubtful; see the notes after them.", "structure": {"cell": {"a": 4.847, "b": 6.944, "c": 7.449, "alpha": 93.14, "beta": 77.3, "gamma": 77.71}, "sites": [["Hg", "1a", 0, 0, 0], ["As", "2i", 0.3791, 0.3098, 0.258], ["H", "2i", 0.0706, 0.3502, 0.8153], ["F", "2i", 0.0821, 0.4265, 0.1706], ["F", "2i", 0.178, 0.2169, 0.8141], ["F", "2i", 0.1601, 0.3041, 0.4682], ["F", "2i", 0.3128, 0.0793, 0.1813], ["F", "2i", 0.3145, 0.8251, 0.6822], ["F", "2i", 0.3961, 0.7048, 0.9678], ["F", "2i", 0.4471, 0.5328, 0.3147]], "relaxed_in": "r²SCAN+rVV10", "starting_structure": "a measured one from the Crystallography Open Database"}, "values": {"conductivity_W_per_m_K": null}, "ground_state": {"method": "r²SCAN+rVV10", "program": "dft", "energy_above_hull_meV_per_atom": 1, "magnetic_order": "none"}, "notes_on_the_results": {"notes": ["The conductivity isn't settled, since the calculation gives its phonons a mean width of 21.5% of their frequencies, counting none as over 100%, which is too wide for the method, whose limit is 8%. That width may be the method's error, since the crystal has stiff bonds, with phonons up to 3401 cm⁻¹, and where such bonds swing, as in a molecular ion, this method can overstate four-phonon scattering. Without four-phonon scattering, whose calculated rates are unsure once they are so high, the mean width would be 5.5%. The fitted force constants give no imaginary phonon.", "Much of the heat would pass by tunnelling between modes, which this method overestimates in a crystal of weakly bound layers, chains or molecules. The solution itself came to 0.96 W/(m K), as a mean over directions. That and the figures below may be far off, and count as no values. In our tests, crystals that were too anharmonic mostly came out at 0.4 to 0.9 times their measured conductivities, but CuI at 4 times. The force constants were fitted to the forces in 142 randomly displaced supercells, with Born charges found by perturbation theory with r²SCAN.", "By direction, the solution came to 0.87 W/(m K) along a, 1.18 along b and 0.75 along c, and its principal values are 0.72, 0.82 and 1.35. The lowest lies 18° from c. The lowest isn't settled, since much of it is tunnelling between modes, which this method overestimates across weakly bound layers or chains. The middle principal value, 0.82, may be too high, since 74% of it is tunnelling between modes, which this method overestimates across weakly bound chains or molecules.", "The heat capacity is 2.46 MJ/(m³ K). In displacements as large as classical thermal motion's, the cubic forces are 19% of the harmonic ones. The strongest bonds set that figure, which says little of a loosely held atom. Over all the modes, most of which carry little heat, the phonons' widths are on average 21.5% of their frequencies, and would be 5.5% without four-phonon scattering. Four-phonon collisions make 37% of the scattering of those that carry the heat.", "Half of the heat is carried by phonons below 26 cm⁻¹, and nine tenths below 128, in a spectrum that reaches 3401 and whose widest gap runs from 791 to 3328. Half is carried by free paths of over 4.0 nm, in modes that hold 0.69% of the heat capacity. Half is carried by phonons that are faster than 1.5 km/s, and half by those that live longer than 2.4 ps. These medians follow whichever modes still carry the heat, so more scattering can raise them.", "By frequency, in steps of 50 cm⁻¹ from zero, the shares of the heat are 80, 8, 3, 1, 1, 1, 1 and 3%, with 2% above 400. By branch, counted from the lowest at each wavevector, the first 6 carry 23, 33, 24, 2, 2 and 1%, and the other 51 together 15%.", "These are the 8 modes with the largest shares of the heat on this mesh of 315 wavevectors, each with its number of equivalent wavevectors, its frequency, speed and lifetime, and their joint share: branch 3 at q = (0, 1/7, 0), ×2, 21 cm⁻¹, 3.1 km/s, 5.3 ps, 3.9%; branch 3 at q = (1/9, 0, 0), ×2, 24 cm⁻¹, 2.8 km/s, 5.3 ps, 3.8%; branch 2 at q = (1/9, 0, 0), ×2, 16 cm⁻¹, 2.0 km/s, 7.8 ps, 2.9%; branch 2 at q = (0, 1/7, 0), ×2, 11 cm⁻¹, 1.9 km/s, 10 ps, 2.7%; branch 2 at q = (1/9, 0, 1/5), ×2, 18 cm⁻¹, 1.9 km/s, 6.0 ps, 2.1%; branch 2 at q = (0, 0, 1/5), ×2, 13 cm⁻¹, 1.9 km/s, 5.4 ps, 2.0%; branch 2 at q = (0, 1/7, −1/5), ×2, 17 cm⁻¹, 1.8 km/s, 6.6 ps, 1.9%; branch 2 at q = (1/9, 1/7, 0), ×2, 14 cm⁻¹, 1.5 km/s, 9.0 ps, 1.8%. The modes nearest Γ also stand for the longer waves that the mesh misses, so their shares, and those of the lowest frequencies, depend on the mesh. The four-phonon rates are sampled at random, so the lifetime and share of a mode that is scattered mostly that way can be far off.", "It would be 19% higher without four-phonon scattering, the same with one isotope of each element, and the same by relaxation times. Tunnelling between modes gives 78% of it, or 0.75 W/(m K), which is left out of the shares of the heat above. Our own correction for the longest sound waves, which phono3py's mesh samples poorly, gives 4% of the conductivity. In grains of 100 nm, whose walls scatter every phonon, it is 0.95 W/(m K), or 99% as much. That includes 0.75 W/(m K) of tunnelling, which was calculated again with the walls' scattering added to the modes' widths. Of the heat in those grains, tunnelling aside, half is carried below 27 cm⁻¹ and nine tenths below 166, and the lowest three branches carry 78%. Tunnelling isn't calculated again for the mean values without four-phonon scattering and with one isotope of each element, but is held at 0.75 W/(m K).", "By the fitted force constants, the lowest optical mode at Γ is 57 cm⁻¹, with 71% of its kinetic energy on F (17% on F4 and 16% on F7) and 25% on Hg; and the lowest mode of the waves that double the cell, at q = (0, 0, 1/2), is 15 cm⁻¹, with 44% of its kinetic energy on F, 34% on Hg and 22% on As. Under 40 cm⁻¹ the fit can be off by tens of cm⁻¹, and can hide a weak instability. A mode can be low because its atoms are heavy, so these shares needn't show which atom is held most loosely.", "At 300 K its phonons are strongly damped. Heat then also shifts their frequencies, which is left out, and can change the value by a third or more. The widths and the four-phonon share may be too high, and the conductivity too low, since the crystal has stiff bonds, with phonons up to 3401 cm⁻¹, and where such bonds swing, as in a molecular ion, this method can overstate four-phonon scattering. Hydrogen's zero-point motion is large, and its effect on the force constants is left out. In our test, r²SCAN gave LiH 1.5 times its measured conductivity, and NaH 3 times a pressed pellet's.", "In its harmonic spectrum, by frozen waves, a mode at Γ or on the zone's boundary is too soft, beside the calculation's noise, to be sure of its frequency or that it's real.", "The remaining notes are on the crystal's structure and ground state.", "The crystal's relaxation moved far from the starting structure.", "Its volume ends 6% smaller than in the measured structure from which it began. The calculation leaves out thermal and zero-point expansion."]}, "run_times": {"this_property": ["Drawing of randomly displaced supercells: 4 s on 4 vCPUs (AMD EPYC).", "r²SCAN+rVV10 single point, 144 runs: from 5 s (76 atoms, 4 k-points) to 46 s (95 atoms, 2×2×2 k-mesh) on 16 vCPUs, summing to 28 min.", "r²SCAN+rVV10 single point, 2 runs (57 atoms, 4 k-points): 16 s each on 4 vCPUs (Intel Xeon).", "r²SCAN DFPT permittivity and Born charges with their ground state (19 atoms, 45 k-points, further k-points of its own for the field's response): 20 s on 16 vCPUs (AMD EPYC).", "phono3py and FourPhonon, phonon Boltzmann transport with three-phonon scattering and randomly sampled four-phonon processes, after a fit of force constants to given forces (19 atoms, 315 three-phonon q-points): 13 min on 16 vCPUs (AMD EPYC).", "Together these used 11 vCPU-hours."]}}